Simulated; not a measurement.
{"formula": "TaV2Te6", "space_group": "C2/m", "property": "magnetic ground state among collinear orders", "method": {"name": "r²SCAN+rVV10", "program": "dft", "known_error": "On metals of V to Ni other than oxides and halides in our tests, it told rightly whether a magnet has a net moment or is an antiferromagnet in 82 of 96, made strong magnets' net moments 14% too large on average, and gave moments to 13 of 22 that have no magnetic order. Its competing phases and elements may have used any of our builds. Put on one zero, their energies agreed within 0.13 meV per atom in nine of ten, but about one magnetic run in fifty ended in another state."}, "notes": ["The moments are spins alone, and a site's is that within a sphere whose radius is about 0.4 of its atom's shortest bond.", "A label such as Te1 counts that element's sites, in the structure's order.", "The values with spin–orbit coupling rest on a further run, with no atom moved and the spins started along c. All the others leave it out.", "The polarisation is averaged over about 0.1 eV.", "Moments that are too large can reverse the polarisation's sign, as they do in iron.", "In our tests, without rVV10, r²SCAN made most magnetic metals' net moments too large, a few by over half. A weak moment can be several times too large, and even a large one may not be real."], "caution": "Some of these results are doubtful; see the notes after them.", "values": {"magnetic_order": "ferromagnetic", "kind_of_order_is_decided_in_this_method": false, "net_moment_μB_per_formula_unit": 3.52, "magnetisation_T": 0.17, "site_moments_μB": {"Ta": 0.14, "V": 1.78, "Te1": -0.08, "Te2": -0.13, "Te3": -0.05}, "spin_polarisation_at_fermi_level_percent": 26, "with_spin_orbit": {"sizes_of_spin_moments_μB": {"V": 1.79}, "net_spin_moment_μB_per_formula_unit": 3.46}, "without_it_on_the_same_k_points": {"sizes_of_spin_moments_μB": {"V": 1.77}, "net_spin_moment_μB_per_formula_unit": 3.4}, "list_of_orders": [{"order": "parallel spins", "energy_meV_per_magnetic_atom": 0}, {"order": "spins opposed in none of the V–V pairs at 3.47 Å, none at 6.55 Å and all at 7.15 Å", "energy_meV_per_magnetic_atom": 3.3}, {"order": "spins opposed in none of the V–V pairs at 3.47 Å, all at 6.55 Å and none at 7.15 Å", "energy_meV_per_magnetic_atom": 7.6}, {"order": "spins opposed in none of the V–V pairs at 3.47 Å, all at 6.55 Å and all at 7.15 Å", "energy_meV_per_magnetic_atom": 14.8}, {"order": "spins opposed in all of the V–V pairs at 3.47 Å, all at 6.55 Å and all at 7.15 Å", "energy_meV_per_magnetic_atom": 97}]}, "structure": {"cell": {"a": 14.042, "b": 3.764, "c": 10.917, "beta": 120.84}, "sites": [["Ta", "2a", 0, 0, 0], ["V", "4i", 0.3281, 0, 0.6535], ["Te", "4i", 0.0056, 0, 0.2559], ["Te", "4i", 0.3327, 0, 0.4139], ["Te", "4i", 0.3305, 0, 0.9107]], "relaxed_in": "r²SCAN+rVV10", "starting_structure": "a calculated one from the Alexandria database"}, "ground_state": {"method": "r²SCAN+rVV10", "program": "dft", "energy_above_hull_meV_per_atom": 62}, "notes_on_the_results": {"notes": ["By their coarse meshes of k-points, the list's energies can be several meV off.", "Another structure of this formula, one from OQMD in space group C2/m too but with its atoms arranged differently, lies 5 meV per atom below the crystal.", "The magnetic order is undecided, since the lowest states are too close to rank with confidence. One of them has opposed spins and no net moment, and the values are for another.", "This is the lowest state found from 14 collinear starts. The list's distances and energies, per V, are from rougher runs with fewer k-points, on the structure relaxed from parallel spins. With the two compared states relaxed and with the full k-points, the best other state lies 3.2 meV per V higher. The list leaves out further states, from +44 up.", "Spin–orbit coupling takes the ground state's density of states at the Fermi level from 0.28 to 0.23 per eV per atom."]}}